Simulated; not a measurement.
{"material": "amorphous Zr₆₇Lu₃₃ oxynitride with 50% N", "nominal_atomic_percent": {"Lu": 13.37, "N": 29.74, "O": 29.74, "Zr": 27.15}, "how_its_cells_were_made": "The learned potential PET-MAD-S 1.6 cooled 6 melts of about 98 atoms (starting temperature 4000 to 4400 K) at 88 to 850 K/ps, with its pressure corrected to DFT's, to 45% of their starting temperature, and then to 300 K in a few ps. VASP, in r²SCAN+rVV10 without spin, then relaxed each glass's atoms and volume at 0 K. Springs kept the hot anions from pairing. So fast a quench leaves more disorder than a real glass has, and the composition may really crystallise or unmix.", "cell": "Number 1 of 6. One cell's values scatter about the glass's.", "atoms_in_the_cell": {"Lu": 14, "N": 30, "O": 30, "Zr": 27}, "structure": {"method": "A learned potential's quench, last relaxed in r²SCAN+rVV10 by our DFT code.", "cubic_cell_side_angstrom": 11.264, "positions_angstrom": {"Lu": [[5.61, 0.98, 10.54], [1.46, 0.06, 2.12], [6.12, 4.51, 8.5], [9.55, 9.99, 2.69], [9.44, 1.3, 11.02], [1.06, 10.63, 5.34], [3.2, 6.16, 1.16], [7.28, 1.48, 7.73], [8.95, 6.69, 3.71], [8.19, 7.11, 8.95], [3.95, 3.2, 2.21], [8.98, 3.33, 2.54], [10.22, 8.84, 11.12], [1.36, 11.02, 9.74]], "N": [[4.3, 5.42, 6.51], [5.25, 0.28, 6.72], [1.83, 2.59, 8.6], [2.49, 10.65, 7.76], [8.16, 0.2, 3.67], [11.05, 11.26, 3.71], [7.65, 2.1, 1.22], [1.75, 6.42, 8.1], [1.02, 6.53, 0.73], [8.51, 0.02, 6.47], [9.03, 10.56, 0.62], [11.2, 9.36, 6.73], [7.61, 5.35, 10.48], [5.31, 5.14, 0.97], [6.45, 3.23, 6.67], [5.4, 2.12, 3.54], [10.03, 3.72, 0.5], [3.86, 4.59, 9.01], [10.61, 0.62, 9.13], [6.72, 8.81, 6.78], [0.81, 8.91, 9.64], [8.02, 5.25, 2.14], [3.95, 8.08, 7.15], [2.24, 8.59, 5.11], [5.91, 10.68, 0.92], [6.75, 5.43, 4.81], [3.71, 7.49, 10.71], [9.36, 3.08, 4.73], [5.91, 6.83, 8.95], [4.17, 5.02, 3.53]], "O": [[9.03, 2.88, 7.67], [5.39, 9.94, 9.72], [8.38, 8.7, 4.12], [11.23, 3.67, 3.0], [2.19, 2.08, 2.32], [9.59, 5.69, 5.52], [0.23, 9.49, 1.56], [7.68, 7.97, 11.08], [3.5, 2.45, 5.86], [2.96, 9.66, 1.94], [11.1, 6.37, 3.67], [2.87, 11.11, 4.16], [7.61, 0.45, 9.69], [5.5, 10.4, 4.05], [8.9, 9.19, 9.19], [10.12, 6.78, 10.05], [2.67, 7.23, 2.96], [5.23, 7.75, 1.67], [2.43, 4.09, 0.54], [6.61, 2.84, 9.71], [3.06, 11.11, 11.03], [9.76, 7.57, 1.71], [7.61, 5.78, 7.37], [4.31, 1.65, 9.11], [0.26, 4.0, 6.84], [4.76, 2.55, 0.35], [1.84, 5.06, 5.3], [0.03, 1.06, 6.34], [0.31, 1.23, 0.56], [5.0, 7.55, 4.47]], "Zr": [[4.17, 9.54, 0.32], [5.15, 3.96, 5.24], [8.23, 4.21, 6.1], [5.98, 6.92, 6.38], [0.7, 3.15, 1.24], [9.29, 5.67, 0.46], [3.72, 9.14, 3.72], [5.06, 9.7, 7.72], [6.66, 0.74, 2.41], [9.64, 1.05, 4.92], [7.44, 9.97, 10.81], [0.69, 7.61, 2.34], [3.9, 6.72, 8.78], [1.74, 8.62, 7.36], [5.82, 6.08, 2.97], [3.25, 3.13, 10.12], [4.51, 0.84, 4.82], [7.3, 10.05, 5.21], [10.99, 2.27, 7.87], [3.27, 1.24, 7.53], [3.14, 6.55, 4.99], [6.74, 3.78, 0.3], [2.24, 4.51, 7.32], [9.86, 10.37, 7.84], [0.91, 6.94, 9.96], [5.98, 6.8, 11.1], [11.14, 4.6, 4.84]]}}, "density": {"method": "The volume that VASP's r²SCAN+rVV10 gave after the learned potential's quench.", "known_error": "It was 4% from the measured density (root mean square) in 45 oxide glasses and dense films.", "g_per_cm3": 6.75}, "thermal_conductivity": {"method": "Calculated by the harmonic theory of Allen and Feldman, in r²SCAN+rVV10 without spin, by our plane-wave PAW DFT code. That relaxed the cell's atoms again at its volume, to 0.003 eV/Å, and found its force constants by perturbation theory, at 500 eV and Γ. They were interpolated to 4×4×4 wavevectors, with the long-ranged forces of the Born charges. A mode's diffusivity sums its couplings to the others by the heat flux, and we gave that sum's delta function a Gaussian's standard deviation of 1.1 meV, which is four spacings of the lower half of the modes. The modes have Bose–Einstein statistics, and the structure is frozen at every temperature. Anharmonicity, the long free paths of sound waves, any electrons' heat and a film's interfaces are left out.", "known_error": "It usually reads low, and it failed its check on films. For about 55 bulk oxide glasses at room temperature, it gave a median 0.8 of the measured value, and 0.65 to 1.1 for eight in ten. About a quarter of those were measured as diffusivities, which we multiplied by our own heat capacities. For 19 oxide and nitride films the median was 0.8 too, but that range was 0.5 to 1.6, and it predicted the changes between one laboratory's films no better than assuming none. In–Zn and In–Ga–Zn oxides read 0.45 to 0.75, and no oxide of Hf or Zr could be checked. Other temperatures are nearly unchecked, and the cold values can be much lower still, as Si₃N₄'s was at 100 K.", "cautions": ["Some of these results are doubtful; see the notes after them."], "at_300_k_w_per_m_k": 0.798, "along_x_y_and_z_at_300_k_w_per_m_k": [0.778, 0.824, 0.793], "by_temperature_w_per_m_k": {"100 K": 0.405, "150 K": 0.553, "200 K": 0.664, "250 K": 0.742, "300 K": 0.798, "400 K": 0.867, "500 K": 0.904, "600 K": 0.927}, "notes_on_the_results": {"cautions": ["In this cell, some interpolated modes away from Γ are imaginary, and are left out."]}}, "dielectric_response": {"method": "Perturbation theory in r²SCAN+rVV10 by our DFT code, on a shifted 2×2×2 mesh, with the ions' part from the harmonic modes at Γ. One soft mode can dominate that part in a cell.", "known_error": "These weren't themselves checked against measurements. In 356 oxide cells both constants were a median 2% above those of a method in VASP, whose static constant erred by about 25% against measured oxides. That one was 1.6 to 1.8 times too high for five of nine films with much La or Zr, and only 0.4 to 0.6 of the four highest measured constants, those of Nb₂O₅, SrTa₂O₆, LaLuO₃ and a bismuth borate.", "electronic_dielectric_constant": 5.91, "static_dielectric_constant": 34.6, "mean_born_charges_e": {"Lu": 3.61, "N": -3.27, "O": -2.68, "Zr": 4.74}}, "notes_on_the_results": {"remarks": ["4 of the 6 melts showed Bragg peaks at first, and ended amorphous only when cooled again, faster."]}, "run_times": ["r²SCAN+rVV10 relaxation, perturbation theory with a field and Allen–Feldman sums in our DFT code (101 atoms): 848 s on 16 vCPUs (AMD EPYC)."]}